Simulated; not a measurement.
{"formula": "NaMn2Cr3S8", "space_group": "R3m", "property": "band gap", "method": {"name": "HSE06, without phonons or spin–orbit coupling", "program": "dft", "known_error": "In our tests on 44 magnetic insulators of 3d metals, HSE06 missed the measured gap, mostly an edge of absorption, by 0.7 eV on average, and was usually too wide."}, "notes": ["The least direct gap is taken within one spin.", "HSE06 can open a false gap in a magnetic chalcogenide, pnictide or intermetallic compound of V, Cr, Fe, Co or Ni that is really a metal, or make a real gap far too wide: in one of our tests three times the measured one.", "Coordinates of k are in the reciprocal axes of the conventional cell.", "The remaining notes are on the crystal's structure and ground state.", "r²SCAN can choose the wrong magnetic order, or give one to a crystal that really has none."], "caution": "The crystal's structure or ground state is in some doubt; see the notes after the results.", "structure": {"cell": {"a": 7.228, "c": 17.616}, "sites": [["Na", "3a", 0, 0, 0], ["Mn", "3a", 0, 0, 0.2514], ["Mn", "3a", 0, 0, 0.6256], ["Cr", "9b", 0.1693, 0.8307, 0.4574], ["S", "3a", 0, 0, 0.3863], ["S", "3a", 0, 0, 0.858], ["S", "9b", 0.142, 0.858, 0.7118], ["S", "9b", 0.1822, 0.8178, 0.2049]], "relaxed_in": "r²SCAN", "starting_structure": "a calculated one from the Alexandria database"}, "values": {"band_gap_eV": 0.47, "gap_type": "between opposite spins", "valence_top_at": "Γ", "conduction_bottom_at": "zone-boundary point k = (0, 0.5, 1)", "least_direct_gap_eV": 1.13, "least_direct_gap_at": "zone-boundary point k = (0, 0.5, 1)"}, "ground_state": {"method": "r²SCAN", "program": "dft", "energy_above_hull_meV_per_atom": 56, "band_gap_eV": 0.11, "magnetic_order": "ferrimagnetic", "kind_of_order_is_decided_in_this_method": false}, "notes_on_the_results": {"notes": ["The valence top is in the minority spin, and the conduction bottom in the other.", "The remaining notes are on the crystal's structure and ground state.", "Calculated moments can open a gap as narrow as this crystal's in one that is really a metal, as r²SCAN's do in TaSe₂, though a real gap may also be wider."]}, "run_times": {"this_property": ["HSE06 single point with band energies, 2 runs (14 atoms, 3×3×3 k-mesh, bands at 2 k-points, spin-polarised): 42 to 97 s each on 16 vCPUs (Intel Xeon).", "PBEsol+U single point, 6 runs (14 atoms, 2×2×2 k-mesh, spin-polarised): 9 to 15 s each on 4 vCPUs (Intel Xeon), summing to 75 s.", "PBEsol+U search for the lowest filling of the orbitals (14 atoms, 2×2×2 k-mesh, spin-polarised, light settings): 34 s on 4 vCPUs (Intel Xeon).", "Together these used 44 vCPU-minutes."]}}